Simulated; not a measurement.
{"formula": "NaTlReF6", "space_group": "P-31c", "property": "Bader charges", "method": {"name": "r²SCAN, with Bader's analysis of the density", "program": "our DFT code", "known_error": "In our tests on over 100 crystals, our DFT code's and VASP's mean charges of an element differed by 0.01 e in the median, and by about 0.3 e at most, in perchlorates, where our DFT code's match a calculation with all the electrons."}, "notes": ["A Bader charge is not an oxidation state: in a salt it's usually smaller, and in an alloy it also counts how the atoms share the space.", "Our own script averages the atoms' charges, and gives any maximum of the density on a bond between two like atoms of a non-metal or metalloid to those atoms.", "The values leave out spin–orbit coupling.", "The remaining notes are on the crystal's structure and ground state.", "With spin–orbit coupling a gap in r²SCAN is usually too narrow, so it needn't be nearer the real one than the gap without.", "The magnetic orders were compared without spin–orbit coupling, which is strong on Re, and can change which is lowest.", "r²SCAN can choose the wrong magnetic order, or give one to a crystal that really has none."], "caution": "The crystal's structure or ground state is in some doubt; see the notes after the results.", "structure": {"cell": {"a": 5.766, "c": 11.521}, "sites": [["Na", "2c", "1/3", "2/3", 0.25], ["Tl", "2b", 0, 0, 0], ["Re", "2d", "2/3", "1/3", 0.25], ["F", "12i", 0.0437, 0.391, 0.655]], "relaxed_in": "r²SCAN", "starting_structure": "a calculated one from the Alexandria database"}, "values": {"mean_charges_e": {"Na": 0.91, "Tl": 0.94, "Re": 2.52, "F": -0.73}, "mean_basin_volumes_Å3": {"Na": 8.4, "Tl": 32.5, "Re": 11.8, "F": 17.0}}, "ground_state": {"method": "r²SCAN", "program": "our DFT code", "energy_above_hull_meV_per_atom": 28, "magnetic_order": "antiferromagnetic", "kind_of_order_is_decided_in_this_method": false}, "notes_on_the_results": {"notes": ["The basins leave out 7% of the cell, where the density is under 0.001 electrons per bohr³.", "The remaining notes are on the crystal's structure and ground state.", "The magnetic order is undecided, since the lowest states are too close to rank with confidence.", "The gap depends on the order: in r²SCAN and on the same k-points, another state, with a net moment of 3.0 μB per formula unit, has a gap that is 0.14 eV narrower.", "Without a U, the gap in r²SCAN of a compound with moments on an open d shell can be several times too narrow."]}, "run_times": {"this_property": ["Our DFT code, r²SCAN single point with Bader charges (18 atoms, 150 k-points, spin-polarised): 38 s on 16 vCPUs (Intel Xeon)."]}}